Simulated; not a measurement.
{"title": "Later ligand exchange, on hydroxylated α-Al₂O₃(0001), with 15.3 bridging OH per nm²: first Ti(OiPr)₄ binds at O–H and loses OiPr as iPrOH; and in this step the grafted group loses OiPr as iPrOH to another O–H", "sort": "later ligand exchange", "process": "Steps of this sort occur in a precursor's half-cycle of atomic layer deposition. These molecules and this surface are one of many combinations that were calculated for comparison, and need not be a working process.", "equation": "O–H* + O–Ti(OiPr)₃* → (O)₂Ti(OiPr)₂* + iPrOH", "notation": "A star marks what is bound to the surface. The atoms before a grafted atom count the surface's hydrogens that its ligands have taken, and it may be bonded to more. OiPr is isopropoxo.", "surface": "hydroxylated α-Al₂O₃(0001), with 15.3 bridging OH per nm², carrying the product of O–H* + Ti(OiPr)₄ → O–Ti(OiPr)₃* + iPrOH. Its Ti atom is bonded to one O and two OH of the face's own", "molecules": ["Ti(OiPr)₄, tetraisopropoxotitanium (TTIP)", "iPrOH, isopropanol"], "series": [{"series": "on several surfaces: first Ti(OiPr)₄ binds at X–H and loses OiPr as iPrOH; and in this step the grafted group loses OiPr as iPrOH to another X–H", "what_changes": "the surface", "here": "hydroxylated α-Al₂O₃(0001), with 15.3 bridging OH per nm²"}, {"series": "on hydroxylated α-Al₂O₃(0001), with 15.3 bridging OH per nm²: first TiL₄ binds at O–H and loses L as HL; and in this step the grafted group loses L as HL to another O–H", "what_changes": "the ligand L", "here": "OiPr"}, {"series": "on hydroxylated α-Al₂O₃(0001), with 15.3 bridging OH per nm²: Ti(OiPr)₄ loses one OiPr after another, the first as it arrives from the gas", "what_changes": "the number of ligands already lost", "here": 1}], "method": {"slab": "The slab was cut from the bulk crystal, with 4 Al–O₃–Al layers, of which the lowest is held. Each outer Al was replaced by three H. Its back is bare and relaxed. The cell has r²SCAN+rVV10's own lattice constants. For this record DFT relaxed all but the 35 held atoms of the slab's 187 (Al₄₉TiC₉H₄₁O₈₇), in a periodic cell of 12.58 by 12.58 Å at 120° (1.37 nm²) that is 25 Å high. Any DFT that went into making the slab beforehand, as for its lattice constants, was done in our DFT code, another plane-wave PAW code.", "dft": "Plane-wave PAW DFT in VASP 6.6.1, with a cutoff of 500 eV, the Γ point alone, Gaussian smearing of 0.01 eV and a dipole correction. Each gas is one molecule in a box, at the same cutoff. The PAW datasets are VASP's Al, C_GW_new, H_GW, O_GW_new and Ti_sv_GW, whose projectors are applied in real space on slabs. Structures were converged on r²SCAN+rVV10's own forces, to 0.03 eV/Å unless a doubt says otherwise, by our optimiser, in which a learned potential only chooses the next point. Each energy is then a single point from a fresh start, with its total moment held at a whole number. Where a closed shell on a slab had orbitals that polarise easily, or a narrow gap, a start with opposed moments was tried too, and a triplet if that won, if the gap was narrow or, in r²SCAN+rVV10, if one atom had filled and empty levels close together. A molecule with a small gap was tried at other total moments. Other methods began from r²SCAN+rVV10's moments, and on a slab kept an open shell's total. The lowest state is given, and that search can miss a lower one. The values in HSE06-D3(BJ), rev-vdW-DF2 and RPBE are such single points on r²SCAN+rVV10's structures, and not those methods' own minima or saddles. RPBE has no dispersion term, so can put a state that dispersion binds, as it does a large adsorbed molecule, far too high. Short launches in RPBE start each run, seed its spins, and print the charges of r²SCAN+rVV10's orbitals, which they then hold still. Their energies and forces, of which VASP can warn, aren't used.", "search": "Paths were searched with the potential PET-MAD (PET-MAD-S 1.6, learned from r²SCAN without spin), with D3(BJ) added. From 30 choices of reacting atoms it relaxed 216 poses with the bonds half made, tried to climb from 32 of them to saddles, and drove the bonds from 20 other starts, and found 41 paths, repeats included. The choices were of these sorts: at an OH bonded to two Al and one Ti, with that group's own hydrogen; at an OH bonded to two Al, with that group's own hydrogen; at an OH bonded to two Al and one Ti, with the proton of a neighbour, an OH bonded to two Al; at an OH bonded to two Al, with the proton of a neighbour, an OH bonded to two Al; at an OH bonded to two Al and one Ti, with the proton of a neighbour, an OH bonded to two Al and one Ti. A second learned potential made 192 further searches for saddles. 9 of the lowest paths were then tried in DFT. The record gives one that runs downhill from the gas if there is one, and otherwise the lowest, preferring those without side reactions. Each saddle has a negative curvature in DFT, and was followed down on both sides. A lower path, or another reaction altogether, may exist.", "zero_point_terms": "They are harmonic, from the vibrations of 13 atoms at and around the reacting bonds, with all the others held. Each is for r²SCAN+rVV10's own states, and needn't suit a method whose value is between others. None is given for a value whose free molecule isn't wholly among those atoms. DFT's are from central differences of 0.03 Å, which soften the turning of an X–H, so that a free H₂'s or HF's reads up to about 200i cm⁻¹. "}, "known_errors": ["This sort of step missed our check against measurements. Against 4 measured apparent activation energies, of silanes with silica's OH and of water with Al–CH₃, with zero-point terms added, r²SCAN+rVV10 was off by 0.27 eV on average (31% of their mean size), and too low in 2. On the same structures the error was 0.26 eV (30%) in HSE06-D3(BJ), 0.28 eV (33%) in rev-vdW-DF2, 0.48 eV (56%) in RPBE. Of 5 differences over 0.3 eV between those cases, r²SCAN+rVV10 had the right sign in 3, and was off by 0.45 eV (55%) on average. One reference was measured in supercritical CO₂, and one is our slope through two measured rates. No barrier of a metal precursor, or on a nitride, was checked. As a rough test of energies, one molecule's ligand exchanges in r²SCAN+rVV10 released this share of a whole cycle's measured heat, which includes the film's condensation: 72% for Al₂O₃. These checks, and any counts of repeated searches, are from calculations in our DFT code, another code. On our DFT code's structures for 81 cases, VASP's barriers and energies differed from that code's by a mean 0.016 eV in r²SCAN+rVV10 (1.4% of their mean size), by 0.009 eV or less in HSE06-D3(BJ) and RPBE (under 1%), and by 0.031 eV in rev-vdW-DF2 (3%). In the 38 quickest of 64 cases that were repeated whole, r²SCAN+rVV10's values differed by a median 0.013 eV (1%). But three of those searches ended with another path or site, and had values up to fourfold, or 1.5 eV, apart.", "In 97 random steps of this kind, searched with one potential, a second search with twice the tries found a path more than 0.1 eV lower, or one with no barrier, in 16, where barriers averaged 0.9 eV. Three slower ones hadn't ended, and neither search can find a mechanism that wasn't among its routes.", "In our DFT code, a finer k-mesh moved barriers and reaction energies by under 0.01 eV on average (under 1%), and by 0.17 eV at most.", "Energies are electronic ones, extrapolated to no smearing, with no zero-point, thermal or entropy terms and no spin–orbit coupling. They hold for this slab and coverage, and the slab's size wasn't varied for this case."], "doubts": ["Some of these results are doubtful; see the notes after them."], "reacting_bonds": {"site_and_mechanism": "at an OH bonded to two Al and one Ti, with that group's own hydrogen", "bonds_to_form": ["H140–O180"], "bonds_to_break": ["O121–H140"], "bonds_free_to_break_or_stay": ["Ti154–O180"]}, "outcome": "One saddle was found on the path. The path's largest rise is from the surface before the step to the products apart.", "values": [{"quantity": "barrier", "definition": "The energy of the saddle less that of the surface before the step.", "eV": {"r²SCAN+rVV10": 0.49, "HSE06-D3(BJ)": 0.51, "rev-vdW-DF2": 0.46, "RPBE": 0.54}, "agreement": "The slab's 3 methods with dispersion span 0.05 eV, or 10% of r²SCAN+rVV10's value.", "zero_point_term_to_add_eV": {"r²SCAN+rVV10": -0.12}}, {"quantity": "reverse barrier", "definition": "The energy of the saddle less that of the path's end.", "eV": {"r²SCAN+rVV10": 0.23, "HSE06-D3(BJ)": 0.27, "rev-vdW-DF2": 0.21, "RPBE": 0.25}, "agreement": "The slab's 3 methods with dispersion span 0.06 eV, or 26% of r²SCAN+rVV10's value.", "zero_point_term_to_add_eV": {"r²SCAN+rVV10": -0.13}}, {"quantity": "largest rise", "definition": "Each method's own largest rise from one state to a later one, between the reactants and the products, among the states that it calculated. In r²SCAN+rVV10 it's from the surface before the step to the products apart.", "eV": {"r²SCAN+rVV10": 1.49, "HSE06-D3(BJ)": 1.36, "rev-vdW-DF2": 1.33, "RPBE": 0.54}, "agreement": "The slab's 3 methods with dispersion span 0.16 eV, or 11% of r²SCAN+rVV10's value."}, {"quantity": "reaction energy", "definition": "The energy of the products apart less that of the surface before the step. It's negative where the step releases energy. The surface after was relaxed from this path's end, and may not be in its lowest form.", "eV": {"r²SCAN+rVV10": 1.49, "HSE06-D3(BJ)": 1.36, "rev-vdW-DF2": 1.33, "RPBE": 0.23}, "agreement": "The slab's 3 methods with dispersion agree on the sign, and span 0.16 eV, or 11% of r²SCAN+rVV10's value. RPBE, without dispersion, has the same sign as r²SCAN+rVV10."}, {"quantity": "reaction energy to the lowest product found", "definition": "The same equation's energy, to the lowest product of a separate search over sites and conformers, which a learned potential proposed and DFT relaxed. No path to that product was calculated. This case's series take this value. Its route or site, before it relaxed: with the Ti set on two O of the face's, in a search over the places beside its anchor. In it O121 is bonded to H140, Al107 and Al100; O128 is bonded to H150, Al109 and Al100; O133 is bonded to Ti154, Al107 and Al105; Ti154 is bonded to O114, O133, O180, O158 and O122.", "eV": {"r²SCAN+rVV10": 0.91, "HSE06-D3(BJ)": 0.84, "rev-vdW-DF2": 0.8, "RPBE": -0.19}, "agreement": "The slab's 3 methods with dispersion agree on the sign, and span 0.11 eV, or 12% of r²SCAN+rVV10's value. RPBE, without dispersion, has the opposite sign to r²SCAN+rVV10."}, {"quantity": "reaction energy before anything leaves", "definition": "The energy of the path's end less that of the surface before the step.", "eV": {"r²SCAN+rVV10": 0.26, "HSE06-D3(BJ)": 0.24, "rev-vdW-DF2": 0.25, "RPBE": 0.28}, "agreement": "The slab's 3 methods with dispersion agree on the sign, and span 0.02 eV, or 8% of r²SCAN+rVV10's value. RPBE, without dispersion, has the same sign as r²SCAN+rVV10.", "zero_point_term_to_add_eV": {"r²SCAN+rVV10": 0.01}}, {"quantity": "desorption energy of what leaves", "definition": "The energy of the products apart less that of the path's end. It includes the surface's relaxation afterwards, and no barrier to it was searched for.", "eV": {"r²SCAN+rVV10": 1.23, "HSE06-D3(BJ)": 1.12, "rev-vdW-DF2": 1.08, "RPBE": -0.06}, "agreement": "The slab's 3 methods with dispersion agree on the sign, and span 0.15 eV, or 12% of r²SCAN+rVV10's value. RPBE, without dispersion, has the opposite sign to r²SCAN+rVV10."}], "rate_constants": {"about": "log₁₀ of rates in s⁻¹ over one saddle at one site, by harmonic transition-state theory. Each takes its method's energies, and r²SCAN+rVV10's quantum vibrations of the atoms that the zero-point terms cover, with those under 50 cm⁻¹ raised to that. The spread is that of the methods with dispersion. It isn't the whole error, since tunnelling, other paths, anharmonic motion and the other atoms' entropy are left out. None is given where a barrier is too low for the theory, or from a molecule that the method binds by under 3kT. They haven't been checked against measurements, and aren't rates of growth or etching.", "tables": [{"of": "From the surface before the step over the saddle. The products lie above this saddle, so the whole step can be far slower.", "rates": [{"celsius": 100, "log10_per_second": {"r²SCAN+rVV10": 7.8, "HSE06-D3(BJ)": 7.5, "rev-vdW-DF2": 8.1, "RPBE": 7.1}, "spread_in_decades": 0.6}, {"celsius": 200, "log10_per_second": {"r²SCAN+rVV10": 8.9, "HSE06-D3(BJ)": 8.7, "rev-vdW-DF2": 9.2, "RPBE": 8.4}, "spread_in_decades": 0.5}, {"celsius": 300, "log10_per_second": {"r²SCAN+rVV10": 9.6, "HSE06-D3(BJ)": 9.4, "rev-vdW-DF2": 9.9, "RPBE": 9.2}, "spread_in_decades": 0.5}, {"celsius": 400, "log10_per_second": {"r²SCAN+rVV10": 10.2, "HSE06-D3(BJ)": 10.0, "rev-vdW-DF2": 10.3, "RPBE": 9.8}, "spread_in_decades": 0.3}]}, {"of": "Backwards from the path's end over the saddle. The molecule can desorb instead, so this doesn't rank gases by how readily they react.", "rates": [{"celsius": 100, "log10_per_second": {"r²SCAN+rVV10": 11.4, "HSE06-D3(BJ)": 10.9, "rev-vdW-DF2": 11.7, "RPBE": null}, "spread_in_decades": 0.8}, {"celsius": 200, "log10_per_second": {"r²SCAN+rVV10": 11.8, "HSE06-D3(BJ)": 11.4, "rev-vdW-DF2": 12.0, "RPBE": null}, "spread_in_decades": 0.6}, {"celsius": 300, "log10_per_second": {"r²SCAN+rVV10": 12.0, "HSE06-D3(BJ)": 11.7, "rev-vdW-DF2": 12.2, "RPBE": null}, "spread_in_decades": 0.5}, {"celsius": 400, "log10_per_second": {"r²SCAN+rVV10": 12.2, "HSE06-D3(BJ)": 11.9, "rev-vdW-DF2": null, "RPBE": null}}]}]}, "notes": ["HSE06-D3(BJ)'s exact exchange is on VASP's coarser grid (PRECFOCK = Fast). "], "states": {"about": "All of these are r²SCAN+rVV10's, unless a key names another method. An atom's number is its place in the cell, and a bonded neighbour is any atom within about 1.3 times the sum of the covalent radii, which at a saddle can be a mere contact. Energies count from the surface before the step, with any arriving gas far away. An imaginary wavenumber is from DFT's curvature along a direction that the optimiser's model gave, so its size is roughly a lower limit. Stiff vibrations are the harmonic ones above 1300 cm⁻¹, of the atoms around the reacting bonds alone. A slab's gap and edges are those of the whole thin slab at its k-points, surface states and underside included, so they aren't the material's own. Where a molecule has no bound empty level, its LUMO is a state of its box. The dipole is the whole cell's, and is positive where its positive end is on top. Bader's charges are from VASP's smooth valence density, in basins that critic2 found, and in tests lay up to 0.23 e from those of our DFT code (about 6% of Si's, and 10% of H's). ", "in_order": [{"state": "the surface before the step", "is": "a minimum", "energy_eV": 0.0, "lengths_Å": {"H140–O180": 2.45, "O121–H140": 0.97, "Ti154–O180": 1.9}, "stiff_vibrations_per_cm": [1337, 2948, 3475, 3560], "bonded_neighbours_Å": {"O121": "H140 0.97, Al107 1.87, Al100 1.97, Ti154 2.25", "H140": "O121 0.97", "Ti154": "O169 1.81, O158 1.86, O180 1.90, O114 1.91, O128 2.23, O121 2.25", "O180": "C178 1.41, Ti154 1.90"}, "bader_charges_e": {"O121": -1.49, "H140": 0.66, "Ti154": 2.31, "O180": -1.17}, "gap_eV": {"r²SCAN+rVV10": 4.29, "HSE06-D3(BJ)": 5.59}, "band_edges_from_the_vacuum_eV": {"r²SCAN+rVV10": {"highest_filled": -5.88, "lowest_empty": -1.59}, "HSE06-D3(BJ)": {"highest_filled": -6.65, "lowest_empty": -1.06}}, "dipole_e_Å": 0.52}, {"state": "the path's start", "is": "a minimum", "energy_eV": -0.01, "lengths_Å": {"H140–O180": 2.45, "O121–H140": 0.97, "Ti154–O180": 1.9}}, {"state": "the saddle", "is": "a saddle", "energy_eV": 0.49, "lengths_Å": {"H140–O180": 1.17, "O121–H140": 1.27, "Ti154–O180": 2.11}, "angles_deg": {"O121–H140–O180": 147, "Ti154–O180–H140": 74}, "imaginary_wavenumber_per_cm": 769, "stiff_vibrations_per_cm": [1360, 1785, 2942, 3500], "bonded_neighbours_Å": {"O121": "Al107 1.83, Al100 1.95, Ti154 2.12", "H140": "O180 1.17, Ti154 2.10", "Ti154": "O169 1.81, O114 1.81, O158 1.83, O180 2.11, O121 2.12, O128 2.26, H140 2.10", "O180": "H140 1.17, C178 1.43, Ti154 2.11"}, "bader_charges_e": {"O121": -1.48, "H140": 0.64, "Ti154": 2.29, "O180": -1.22}, "gap_eV": {"r²SCAN+rVV10": 3.99, "HSE06-D3(BJ)": 5.33}, "dipole_e_Å": 0.76}, {"state": "the path's end", "is": "a minimum", "energy_eV": 0.26, "lengths_Å": {"H140–O180": 0.99, "O121–H140": 2.3, "Ti154–O180": 2.21}, "stiff_vibrations_per_cm": [1331, 1417, 2984, 3290, 3514], "bonded_neighbours_Å": {"O121": "Al107 1.81, Al100 1.92, Ti154 1.97", "H140": "O180 0.99", "Ti154": "O169 1.82, O114 1.82, O158 1.86, O121 1.97, O180 2.21, O128 2.22", "O180": "H140 0.99, C178 1.45, Ti154 2.21"}, "bader_charges_e": {"O121": -1.49, "H140": 0.68, "Ti154": 2.31, "O180": -1.24}, "gap_eV": {"r²SCAN+rVV10": 4.02, "HSE06-D3(BJ)": 5.32}, "dipole_e_Å": 0.71}, {"state": "the surface after the step", "is": "a minimum", "stiff_vibrations_per_cm": [3513], "bonded_neighbours_Å": {"O121": "Al107 1.83, Al100 1.96, Ti154 1.88", "Ti154": "O114 1.79, O169 1.82, O158 1.84, O121 1.88, O128 2.25"}, "bader_charges_e": {"O121": -1.44, "Ti154": 2.27}, "gap_eV": {"r²SCAN+rVV10": 3.95, "HSE06-D3(BJ)": 5.27}, "band_edges_from_the_vacuum_eV": {"r²SCAN+rVV10": {"highest_filled": -5.63, "lowest_empty": -1.68}, "HSE06-D3(BJ)": {"highest_filled": -6.4, "lowest_empty": -1.12}}, "dipole_e_Å": 0.63}, {"state": "the leaving gas", "is": "a molecule of C₃H₈O", "lengths_Å": {"H140–O180": 0.96}, "stiff_vibrations_per_cm": [1334, 1385, 2950, 3778], "bonded_neighbours_Å": {"H140": "O180 0.96", "O180": "H140 0.96, C178 1.43"}, "bader_charges_e": {"H140": 0.61, "O180": -1.17}, "homo_lumo_gap_eV": {"r²SCAN+rVV10": 6.25, "HSE06-D3(BJ)": 6.87}}]}, "structures": {"about": "Positions in Å of the reacting groups and the atoms that hold them, with the vacuum along +z. The slab is periodic in its plane, so two bonded atoms may be printed a cell apart. The minima and saddles are r²SCAN+rVV10's.", "the path's start": "Al100 1.80 5.25 11.28; Al107 -0.89 4.68 11.72; O114 1.61 6.59 12.61; O121 0.70 4.33 12.64; O128 3.21 4.67 12.60; H140 1.08 3.43 12.73; Ti154 1.87 5.48 14.16; O158 3.34 6.38 14.86; O169 0.55 6.08 15.23; C177 1.59 3.65 17.33; C178 1.18 3.19 15.93; C179 1.22 1.67 15.81; O180 2.04 3.77 14.96; H181 0.91 3.24 18.09; H182 1.56 4.74 17.38; H183 2.61 3.31 17.55; H184 0.15 3.54 15.75; H185 0.62 1.20 16.59; H186 0.81 1.36 14.84; H187 2.25 1.32 15.90", "the saddle": "Al100 1.78 5.19 11.30; Al107 -0.87 4.69 11.76; O114 1.60 6.65 12.62; O121 0.67 4.35 12.67; O128 3.17 4.66 12.63; H140 1.00 3.62 13.66; Ti154 1.69 5.56 14.08; O158 3.17 6.11 15.00; O169 0.36 6.14 15.16; C177 1.21 3.65 17.09; C178 0.68 3.11 15.77; C179 0.64 1.59 15.76; O180 1.53 3.56 14.70; H181 0.53 3.38 17.91; H182 1.28 4.74 17.05; H183 2.20 3.23 17.31; H184 -0.33 3.51 15.60; H185 0.02 1.22 16.58; H186 0.24 1.22 14.82; H187 1.66 1.19 15.90", "the path's end": "Al100 1.77 5.19 11.29; Al107 -0.85 4.69 11.76; O114 1.59 6.64 12.64; O121 0.70 4.33 12.63; O128 3.18 4.65 12.62; H140 1.80 2.88 14.04; Ti154 1.61 5.42 13.99; O158 3.06 6.02 14.99; O169 0.25 5.88 15.11; C177 1.17 3.47 17.16; C178 0.82 2.91 15.80; C179 0.80 1.39 15.77; O180 1.82 3.40 14.88; H181 0.40 3.21 17.89; H182 1.25 4.55 17.11; H183 2.13 3.06 17.51; H184 -0.16 3.30 15.49; H185 0.09 1.01 16.51; H186 0.48 1.04 14.79; H187 1.79 0.99 16.01"}, "notes_on_the_results": {"doubts": ["Another proposed path, which might be lower, came to nothing in DFT. The path has a hump, at which no saddle was found.", "This path's product lies 0.6 eV above the lowest that was found in r²SCAN+rVV10, so the rise to it is this path's alone, and the step's may be far lower."]}, "run_times": ["search for the lowest product with the learned potential PET-MAD and D3(BJ), 2 runs (187 to 199 atoms): 959 to 1,314 s each on 16 vCPUs (AMD EPYC).", "first guesses at the step's saddles with the learned potential PET-MAD and D3(BJ), 2 runs (187 to 199 atoms): 1,288 to 1,348 s each on 16 vCPUs (AMD EPYC).", "relaxations with a learned potential, and not DFT, 2 runs (175 to 187 atoms): 26 to 82 s each on one shared H100.", "checks of the proposed structures with the learned potential PET-MAD and D3(BJ), 3 runs (187 to 199 atoms): 133 to 223 s each on 8 vCPUs (AMD EPYC, Intel Xeon).", "r²SCAN+rVV10 relaxation in VASP, with the learned potential PET-MAD choosing the steps, 14 runs (154 to 187 atoms): 424 to 1,247 s each on 32 vCPUs (AMD EPYC, Intel Xeon).", "r²SCAN+rVV10 single point in VASP, after a rough start in RPBE, 17 runs (154 to 187 atoms): 356 to 1,689 s each on 32 vCPUs (AMD EPYC, Intel Xeon).", "r²SCAN+rVV10 relaxation of a molecule in VASP, with the learned potential PET-MAD choosing the steps, 4 runs (12 to 45 atoms): 121 to 8,693 s each on 8 vCPUs (AMD EPYC, Intel Xeon).", "r²SCAN+rVV10 single point of a molecule in VASP, after a rough start in RPBE, 3 runs (12 to 45 atoms): 108 to 756 s each on 8 vCPUs (AMD EPYC, Intel Xeon).", "relaxations with the learned potential PET-MAD and D3(BJ), 2 runs (175 to 187 atoms): 396 to 507 s each on 16 vCPUs (AMD EPYC).", "search for the step's paths with the learned potential PET-MAD and D3(BJ) (187 atoms): 6,074 s on 16 vCPUs (AMD EPYC).", "searches for saddles and their ends with a learned potential, and not DFT, 3 runs (187 atoms): 32 to 127 s each on one shared H100.", "turning groups about their bonds, with no energies: 4 s on 4 vCPUs (Intel Xeon).", "r²SCAN+rVV10 search for saddles and their ends in VASP, with the learned potential PET-MAD choosing the steps (187 atoms): 50,374 s on 32 vCPUs (Intel Xeon).", "rev-vdW-DF2 single point in VASP, after a rough start in RPBE, 5 runs (175 to 187 atoms): 727 to 1,451 s each on 16 vCPUs (AMD EPYC, Intel Xeon).", "RPBE single point in VASP, after a rough start in RPBE, 5 runs (175 to 187 atoms): 558 to 1,257 s each on 16 vCPUs (AMD EPYC).", "HSE06-D3(BJ) single point in VASP, after a rough start in RPBE, 5 runs (175 to 187 atoms): 978 to 13,749 s each on 32 vCPUs (AMD EPYC, Intel Xeon).", "rev-vdW-DF2 single point of a molecule in VASP, after a rough start in RPBE (12 atoms): 43 s on 8 vCPUs (Intel Xeon).", "RPBE single point of a molecule in VASP, after a rough start in RPBE (12 atoms): 23 s on 8 vCPUs (Intel Xeon).", "HSE06-D3(BJ) single point of a molecule in VASP, after a rough start in RPBE (12 atoms): 35 s on 8 vCPUs (Intel Xeon).", "r²SCAN+rVV10 force constants by finite differences in VASP, 4 runs (175 to 187 atoms): 5,172 to 10,502 s each on 32 vCPUs (AMD EPYC, Intel Xeon).", "r²SCAN+rVV10 force constants by finite differences in VASP (12 atoms): 1,266 s on 8 vCPUs (Intel Xeon)."]}